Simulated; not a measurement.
{"formula": "Ca2La2Rh3", "space_group": "R-3m", "property": "plasma frequency and Fermi velocity", "method": {"name": "r²SCAN", "program": "The DFT code and BoltzTraP2 26.3.1", "known_error": "In our tests on 28 metals, its plasma frequencies missed the measured ones by 13% in the median and were mostly too high, most of all in the magnets Fe and FeSn, at 1.7 and 2.6 times the measured."}, "notes": ["BoltzTraP2 interpolated the bands from 132 irreducible k-points. The sums over the Fermi surface are at 300 K, without spin–orbit coupling. The plasma frequency is Drude's, unscreened. All electrons are taken to have one mean free path λ, which isn't calculated. Correlations that make electrons heavier are left out."], "structure": {"cell": {"a": 4.915, "c": 24.429}, "sites": [["Ca", "6c", 0, 0, 0.1281], ["La", "6c", 0, 0, 0.3796], ["Rh", "3a", 0, 0, 0], ["Rh", "6c", 0, 0, 0.2568]], "relaxed_in": "r²SCAN", "starting_structure": "a calculated one from the Alexandria database"}, "values": {"plasma_frequency_eV": 3.3, "rms_fermi_velocity_1e5_m_per_s": 4.76, "resistivity_times_mean_free_path_1e-16_ohm_m2": 22.7, "lowest_plasma_frequency_eV": 1.88, "highest_plasma_frequency_eV": 3.81, "resistivity_times_mean_free_path_along_best_axis_1e-16_ohm_m2": 17.4, "resistivity_times_mean_free_path_along_worst_axis_1e-16_ohm_m2": 58.0}, "ground_state": {"method": "r²SCAN", "program": "dft", "energy_above_hull_meV_per_atom": 62, "magnetic_order": "none"}, "notes_on_the_results": {"notes": ["The plasma frequency is 3.81 eV in the ab plane and 1.88 along c, with a root mean square of 3.30. On their own k-mesh, these sums have 0.45 states per eV and atom at the Fermi level.", "The resistivity times λ is 17.4 × 10⁻¹⁶ Ω m² in the ab plane and 58.0 along c, with a harmonic mean of 22.7."]}, "run_times": {"this_property": ["r²SCAN single point with band energies, 2 runs (7 atoms, 256 k-points): 11 s (bands at 58 k-points) and 19 s (bands at 132 k-points) on 4 vCPUs (AMD EPYC).", "r²SCAN single point with band energies (7 atoms, 256 k-points, bands at 320 k-points): 13 s on 16 vCPUs (AMD EPYC).", "BoltzTraP2, band interpolation and Boltzmann transport, 2 runs (7 atoms, 4 bands): 4 s (132 irreducible k-points) and 5 s (58 irreducible k-points) on 4 vCPUs (AMD EPYC).", "Together these used 6.1 vCPU-minutes."]}}